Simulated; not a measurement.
{"formula": "Y3RhIr2ZnSn2", "space_group": "Amm2", "property": "Bader charges", "method": {"name": "r²SCAN, with Bader's analysis of the density", "program": "our DFT code", "known_error": "In our tests on over 100 crystals, our DFT code's and VASP's mean charges of an element differed by 0.01 e in the median, and by about 0.3 e at most, in perchlorates, where our DFT code's match a calculation with all the electrons."}, "notes": ["A Bader charge is not an oxidation state: in a salt it's usually smaller, and in an alloy it also counts how the atoms share the space.", "Our own script averages the atoms' charges, and gives any maximum of the density on a bond between two like atoms of a non-metal or metalloid to those atoms.", "Electrons between the atoms, as in an electride, count as an atom's unless the density has a maximum there.", "The values leave out spin–orbit coupling."], "structure": {"cell": {"a": 3.858, "b": 12.779, "c": 7.437}, "sites": [["Y", "2a", 0, 0, 0], ["Y", "4d", 0, 0.2, 0.3738], ["Rh", "2a", 0, 0, 0.5753], ["Ir", "4e", 0.5, 0.1673, 0.0767], ["Zn", "2b", 0.5, 0, 0.319], ["Sn", "4e", 0.5, 0.1264, 0.7073]], "relaxed_in": "r²SCAN", "starting_structure": "a calculated one from the Open Quantum Materials Database"}, "values": {"mean_charges_e": {"Y": 1.71, "Rh": -1.27, "Ir": -1.89, "Zn": -0.1, "Sn": 0.01}, "mean_basin_volumes_Å3": {"Y": 14.8, "Rh": 22.0, "Ir": 27.9, "Zn": 17.1, "Sn": 22.0}}, "ground_state": {"method": "r²SCAN", "program": "our DFT code", "energy_above_hull_meV_per_atom": 34, "magnetic_order": "none"}, "run_times": {"this_property": ["Our DFT code, r²SCAN single point with Bader charges (9 atoms, 480 k-points): 42 s on 4 vCPUs (AMD EPYC)."]}}